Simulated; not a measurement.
{"material": "amorphous SiO₂/largely crystalline HfO₂ with an oxide layer of 75% B and 25% Li", "family": "dipole layers between amorphous silica and largely crystalline hafnia", "design": {"dopant": "Li", "codopant": "B", "share": 75}, "added_cations_1e14_per_cm2": {"B": 5.44, "Li": 1.81}, "method": "Learned potentials made this structure. NEP89 quenched the two films, and PET-MAD relaxed them, and then, with every mass set to 25 u, melted the middle of the stack at 5000 K, held it at 3200 K for 4.5 ps, cooled it to 1400 K in 9 ps and then to 100 K, and relaxed it. r²SCAN at 500 eV (PAW, Γ point, dipole correction) then relaxed it for up to 12 steps, towards 0.12 eV/Å. Atoms tagged 0 stayed where the potentials put them, and those tagged 2 moved as one body. The undoped stacks' and crystalline oxides' values were calculated beforehand in the DFT code, with the same PAW files. A threshold shift is the vacuum step of a blank, which is the same stack with a layer of HfO₂, less this stack's.", "check_against_measurements": "This method missed its check: for six elements, differences between mean shifts were 0.32 V off, where 0.25 was allowed and predicting no change gives 0.44. That supports a large change's direction, and not its size. The other quantities are unchecked. No measured shift was compared for B. No measured shift was compared for Li.", "limits": "There is no silicon channel, gate metal or fixed charge, and the layer was put at the interface by hand. The potentials have no explicit long-range electrostatics. PET-MAD's energies favour large dipoles more than r²SCAN's do, so it probably exaggerates differences between layers. The slab's free faces can set its gap. The melt's height is fixed by an assumed volume for each oxide, which the added thickness mostly repeats.", "note": "This is one small glass. Its step scatters from glass to glass by 0.6 to 1.2 V, depending on the layer, so only the mean of many is a prediction. A state's shares are as the DFT code divides it among the atoms, and another division would give other shares.", "zero_of_the_shifts": "The blank only adds HfO₂ to HfO₂, which should shift nothing, yet its vacuum step lies 0.26 ± 0.05 V from that of the stack with no layer, for an unknown cause. So the zero of these shifts is unsure by about that much, and those from the blank were mostly more negative than the measured ones.", "threshold_shift_of_all_cells_V": {"mean": -0.619, "standard_error": 0.096, "cells": 128, "mean_from_the_stack_with_no_layer": -0.355}, "r2SCAN": {"vacuum_step_hafnia_less_silica_eV": -0.456, "slab_gap_eV": 4.159, "highest_filled_state_shares": {"O": 0.96, "Si": 0.0, "Hf": 0.03, "B": 0.0, "Li": 0.0}, "lowest_empty_state_shares": {"O": 0.4, "Si": 0.0, "Hf": 0.59, "B": 0.0, "Li": 0.0}, "threshold_shift_V": -1.103, "largest_force_left_eV_per_angstrom": 0.112, "dopants": {"B": {"effective_coordination_number": 2.97, "oxygen_bond_angstrom": 1.37, "share_of_its_oxygens_on_Si": 0.31, "share_of_its_oxygens_on_Hf": 0.56}, "Li": {"effective_coordination_number": 3.03, "oxygen_bond_angstrom": 1.991, "share_of_its_oxygens_on_Si": 0.43, "share_of_its_oxygens_on_Hf": 0.57}}, "Si_O_Si_bridges": 44, "oxygens_on_one_Si": 8, "O_O_bonds": 0}, "structure_from_the_learned_potentials": {"cell_angstrom": [10.5, 10.5, 28.0], "elements": "O O Si O O O O Si Si O O Si O O O Si O O Si Si Si O O Si O O O Si O O Si Si O O O O O Si Si O O O Si Si O O Si O O Si O O O O O O O O O Si O Si Si O O O O Si Si O O Si O Hf O Hf O Hf Hf O O Hf Hf O O O O Hf O O O O O O O Hf O Hf O Hf O Hf O O Hf O O Hf O O O Hf O Hf O O O O O Hf O O O Hf O O O O Hf Hf O Hf Hf Hf O O O Hf O O O O O Hf O O B O Li O B O Li O O B B O O B O B", "tags": "011101000101001110010010000011001100010010101110111010100001101011110111112211121121222211222112111112122111222222221111121112121221121222211222111111111111111111", "positions_angstrom": [[2.293, 9.936, 7.034], [7.683, 0.616, 9.983], [6.067, 5.427, 12.096], [2.481, 5.204, 10.732], [10.026, 10.475, 7.24], [8.7, 7.684, 12.311], [7.614, 9.796, 5.931], [3.198, 8.731, 6.44], [0.568, 2.601, 8.508], [4.026, 1.597, 12.52], [9.346, 1.275, 5.143], [3.746, 1.408, 10.964], [1.461, 1.271, 8.515], [9.196, 4.045, 5.274], [8.127, 4.964, 9.742], [6.848, 5.983, 9.518], [8.05, 9.995, 13.922], [6.15, 9.936, 8.086], [1.002, 10.329, 7.934], [8.678, 4.337, 11.148], [3.392, 6.002, 7.316], [3.493, 7.612, 7.593], [7.635, 4.874, 12.304], [0.441, 7.893, 5.64], [5.853, 1.203, 6.125], [0.282, 7.858, 7.282], [1.754, 5.787, 7.383], [6.083, 5.442, 6.582], [7.238, 7.459, 10.127], [4.921, 0.482, 10.283], [0.398, 6.431, 8.092], [9.341, 2.633, 6.064], [10.239, 4.746, 11.387], [3.691, 2.849, 10.195], [2.081, 8.043, 5.368], [0.166, 2.857, 6.966], [4.703, 9.292, 5.958], [2.972, 4.148, 9.573], [6.062, 10.117, 6.47], [10.09, 9.16, 5.059], [3.849, 1.887, 17.974], [6.029, 2.026, 8.586], [1.151, 8.046, 13.254], [9.2, 10.286, 5.834], [0.858, 9.542, 9.402], [1.463, 3.77, 9.075], [1.002, 10.244, 10.866], [9.614, 5.577, 7.496], [10.07, 0.541, 11.222], [4.46, 1.063, 13.996], [9.709, 2.328, 9.314], [6.267, 6.156, 8.025], [6.123, 7.004, 12.453], [4.55, 5.86, 6.115], [2.295, 0.69, 10.901], [10.116, 6.56, 5.128], [7.469, 5.895, 5.809], [5.995, 3.833, 6.586], [8.076, 2.392, 7.043], [6.194, 0.576, 9.282], [4.375, 6.434, 17.291], [9.087, 5.544, 5.92], [8.957, 1.492, 10.464], [3.85, 4.76, 8.286], [1.11, 9.29, 12.173], [1.184, 6.714, 12.337], [5.717, 5.324, 10.508], [0.978, 5.782, 11.04], [6.465, 2.39, 7.068], [8.502, 2.726, 11.426], [0.472, 6.561, 9.684], [7.212, 7.933, 11.692], [4.317, 5.394, 15.161], [8.359, 2.058, 18.965], [4.648, 0.538, 20.932], [8.14, 1.8, 22.511], [8.136, 7.192, 14.578], [1.049, 7.075, 18.846], [4.702, 3.386, 18.91], [6.386, 2.951, 22.94], [4.771, 2.352, 14.872], [2.662, 9.331, 16.045], [9.886, 4.386, 21.408], [0.814, 2.744, 16.503], [4.647, 5.788, 20.926], [9.893, 0.51, 22.885], [1.136, 0.544, 20.927], [4.642, 7.048, 22.508], [2.795, 3.985, 19.287], [8.398, 0.324, 17.919], [9.895, 8.201, 22.938], [8.143, 8.516, 21.124], [4.645, 8.515, 21.119], [6.254, 9.455, 19.269], [4.984, 4.703, 13.003], [4.641, 1.8, 22.511], [6.392, 4.508, 19.38], [4.724, 7.683, 18.762], [1.606, 0.521, 16.776], [8.15, 0.328, 15.842], [0.009, 1.769, 18.834], [1.137, 1.801, 22.509], [2.198, 8.177, 14.45], [1.137, 3.268, 21.118], [1.139, 7.051, 22.504], [2.936, 7.275, 19.417], [10.129, 0.797, 15.545], [6.292, 2.771, 16.083], [6.396, 0.51, 22.882], [4.64, 3.262, 21.116], [2.889, 5.758, 22.87], [9.893, 9.638, 21.411], [8.136, 5.794, 20.927], [2.888, 4.381, 21.405], [8.137, 3.267, 21.12], [1.131, 5.791, 20.924], [1.341, 8.635, 17.564], [2.976, 10.091, 19.325], [7.821, 2.104, 15.027], [8.174, 8.695, 18.636], [10.001, 9.471, 19.364], [2.89, 8.198, 22.936], [4.29, 9.12, 17.268], [5.008, 0.369, 18.333], [7.872, 3.336, 17.553], [6.39, 5.758, 22.884], [9.678, 4.19, 19.264], [6.39, 8.2, 22.941], [1.118, 0.005, 18.746], [6.396, 9.634, 21.413], [8.148, 0.543, 20.929], [0.973, 3.622, 18.318], [8.041, 5.455, 18.551], [6.388, 4.385, 21.41], [6.2, 0.733, 16.644], [9.888, 2.952, 22.938], [2.89, 0.509, 22.878], [8.142, 7.048, 22.512], [2.889, 2.95, 22.936], [5.021, 4.197, 17.078], [6.772, 7.109, 18.767], [1.142, 8.518, 21.114], [9.886, 5.76, 22.88], [2.893, 9.634, 21.411], [8.122, 6.114, 16.652], [6.224, 1.878, 19.121], [4.555, 5.378, 16.511], [1.068, 5.504, 17.738], [7.992, 3.75, 14.037], [5.807, 0.168, 13.751], [8.154, 7.261, 15.967], [8.158, 8.546, 16.561], [9.838, 10.243, 13.298], [6.794, 9.459, 11.969], [3.387, 0.116, 14.73], [5.243, 4.78, 14.367], [8.979, 7.706, 13.663], [9.412, 7.046, 18.864], [6.463, 4.42, 14.836], [6.875, 10.06, 13.22], [10.212, 8.187, 14.034], [0.65, 1.423, 16.218]]}, "structure_after_r2SCAN": {"cell_angstrom": [10.5, 10.5, 28.0], "elements": "O O Si O O O O Si Si O O Si O O O Si O O Si Si Si O O Si O O O Si O O Si Si O O O O O Si Si O O O Si Si O O Si O O Si O O O O O O O O O Si O Si Si O O O O Si Si O O Si O Hf O Hf O Hf Hf O O Hf Hf O O O O Hf O O O O O O O Hf O Hf O Hf O Hf O O Hf O O Hf O O O Hf O Hf O O O O O Hf O O O Hf O O O O Hf Hf O Hf Hf Hf O O O Hf O O O O O Hf O O B O Li O B O Li O O B B O O B O B", "tags": "011101000101001110010010000011001100010010101110111010100001101011110111112211121121222211222112111112122111222222221111121112121221121222211222111111111111111111", "positions_angstrom": [[2.293, 9.936, 7.034], [7.691, 0.609, 9.968], [6.045, 5.422, 12.072], [2.464, 5.214, 10.722], [10.026, 10.475, 7.24], [8.685, 7.711, 12.252], [7.614, 9.796, 5.931], [3.198, 8.731, 6.44], [0.568, 2.601, 8.508], [3.998, 1.621, 12.487], [9.346, 1.275, 5.143], [3.733, 1.41, 10.937], [1.461, 1.271, 8.515], [9.196, 4.045, 5.274], [8.109, 4.933, 9.72], [6.844, 5.971, 9.513], [8.007, 10.0, 13.859], [6.15, 9.936, 8.086], [1.002, 10.329, 7.934], [8.66, 4.315, 11.132], [3.392, 6.002, 7.316], [3.493, 7.612, 7.593], [7.608, 4.854, 12.274], [0.441, 7.893, 5.64], [5.853, 1.203, 6.125], [0.282, 7.858, 7.282], [1.754, 5.787, 7.383], [6.083, 5.442, 6.582], [7.227, 7.45, 10.098], [4.917, 0.489, 10.269], [0.398, 6.431, 8.092], [9.341, 2.633, 6.064], [10.221, 4.722, 11.357], [3.682, 2.852, 10.173], [2.081, 8.043, 5.368], [0.166, 2.857, 6.966], [4.703, 9.292, 5.958], [2.963, 4.154, 9.572], [6.062, 10.117, 6.47], [10.09, 9.16, 5.059], [3.786, 1.948, 17.832], [6.029, 2.026, 8.586], [1.132, 8.046, 13.22], [9.2, 10.286, 5.834], [0.865, 9.528, 9.382], [1.459, 3.776, 9.062], [1.01, 10.23, 10.849], [9.614, 5.577, 7.496], [10.086, 0.526, 11.2], [4.405, 1.059, 13.957], [9.709, 2.322, 9.309], [6.267, 6.156, 8.025], [6.116, 6.996, 12.429], [4.55, 5.86, 6.115], [2.29, 0.693, 10.862], [10.116, 6.56, 5.128], [7.469, 5.895, 5.809], [5.995, 3.833, 6.586], [8.076, 2.392, 7.043], [6.197, 0.576, 9.284], [4.293, 6.463, 17.238], [9.087, 5.544, 5.92], [8.968, 1.475, 10.462], [3.85, 4.76, 8.286], [1.195, 9.252, 12.116], [1.122, 6.686, 12.346], [5.7, 5.319, 10.482], [0.952, 5.771, 11.036], [6.465, 2.39, 7.068], [8.499, 2.706, 11.421], [0.459, 6.561, 9.68], [7.191, 7.934, 11.657], [4.278, 5.455, 15.086], [8.276, 2.12, 18.892], [4.552, 0.595, 20.834], [8.044, 1.857, 22.412], [8.128, 7.246, 14.511], [0.953, 7.108, 18.769], [4.604, 3.435, 18.82], [6.29, 3.008, 22.841], [4.677, 2.354, 14.839], [2.591, 9.334, 15.991], [9.79, 4.443, 21.31], [0.702, 2.758, 16.394], [4.551, 5.845, 20.828], [9.797, 0.567, 22.787], [1.04, 0.6, 20.829], [4.546, 7.105, 22.41], [2.691, 4.021, 19.184], [8.33, 0.38, 17.839], [9.8, 8.258, 22.84], [8.047, 8.573, 21.026], [4.549, 8.572, 21.021], [6.167, 9.513, 19.186], [4.934, 4.702, 12.942], [4.545, 1.857, 22.413], [6.298, 4.549, 19.287], [4.633, 7.71, 18.702], [1.51, 0.54, 16.67], [8.03, 0.324, 15.794], [-0.069, 1.82, 18.734], [1.042, 1.858, 22.411], [2.165, 8.138, 14.432], [1.041, 3.324, 21.02], [1.043, 7.108, 22.406], [2.837, 7.318, 19.344], [10.058, 0.802, 15.398], [6.194, 2.761, 16.056], [6.3, 0.567, 22.784], [4.544, 3.319, 21.018], [2.793, 5.815, 22.772], [9.797, 9.695, 21.313], [8.04, 5.851, 20.829], [2.792, 4.438, 21.307], [8.041, 3.324, 21.022], [1.035, 5.848, 20.826], [1.25, 8.674, 17.492], [2.889, 10.165, 19.218], [7.721, 2.094, 14.986], [8.08, 8.739, 18.573], [9.912, 9.515, 19.273], [2.794, 8.255, 22.838], [4.206, 9.151, 17.208], [4.884, 0.404, 18.276], [7.788, 3.373, 17.472], [6.295, 5.815, 22.786], [9.589, 4.223, 19.167], [6.294, 8.257, 22.843], [1.016, 0.05, 18.649], [6.3, 9.69, 21.315], [8.052, 0.6, 20.831], [0.883, 3.664, 18.199], [7.946, 5.502, 18.466], [6.293, 4.442, 21.312], [6.11, 0.713, 16.57], [9.792, 3.009, 22.84], [2.794, 0.566, 22.78], [8.046, 7.105, 22.414], [2.793, 3.007, 22.838], [4.952, 4.24, 16.993], [6.688, 7.155, 18.7], [1.046, 8.575, 21.016], [9.79, 5.816, 22.782], [2.797, 9.691, 21.313], [8.016, 6.161, 16.575], [6.126, 1.93, 19.0], [4.498, 5.423, 16.437], [0.96, 5.55, 17.642], [7.904, 3.701, 13.994], [5.763, 0.182, 13.704], [8.079, 7.308, 15.892], [8.058, 8.584, 16.497], [9.895, 10.41, 13.556], [6.727, 9.449, 11.922], [3.325, 0.097, 14.654], [5.186, 4.792, 14.308], [8.96, 7.785, 13.601], [9.318, 7.088, 18.778], [6.39, 4.394, 14.782], [6.828, 10.064, 13.166], [10.19, 8.282, 13.967], [0.562, 1.438, 16.101]]}, "run_times": ["melt and quench of 2 cells with the learned potential PET-MAD, 64 runs (162 atoms): 2,270 to 5,914 s each on 4 vCPUs (AMD EPYC, Intel Xeon).", "r²SCAN relaxation, 128 runs (162 atoms): 100 to 643 s each on 16 vCPUs (AMD EPYC, Intel Xeon).", "HSE06 single point, 4 runs (162 atoms): 391 to 588 s each on 16 vCPUs (AMD EPYC)."]}